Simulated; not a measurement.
{"formula": "HfTeSe", "space_group": "C2/m", "property": "dielectric response", "method": {"name": "r²SCAN perturbation theory for the field, and r²SCAN+rVV10 finite displacements for the vibrations, at 0 K", "program": "dft", "known_error": "In our tests against measurements, in r²SCAN, electronic permittivities were typically 5% off (81 crystals)."}, "caution": "Some of these results are doubtful; see the notes after them.", "values": {"static_permittivity": null, "electronic_permittivity": null, "ionic_permittivity": null, "refractive_index": null, "principal_refractive_indices": null, "birefringence": null, "reflectance_below_the_gap": null, "electronic_polarisability_Å3_per_formula_unit": null, "static_permittivity_tensor": null, "electronic_permittivity_tensor": null, "born_charges_e": null, "infrared_active_frequencies_cm-1": null, "permittivity_that_each_adds": null, "other_optical_frequencies_cm-1": null, "highest_polar_longitudinal_frequency_cm-1": null}, "structure": {"cell": {"a": 14.508, "b": 3.871, "c": 6.683, "beta": 115.22}, "sites": [["Hf", "4i", 0.2502, 0, 0.2592], ["Te", "4i", 0.1137, 0, 0.7936], ["Se", "4i", 0.3649, 0, 0.6938]], "relaxed_in": "r²SCAN+rVV10", "starting_structure": "a calculated one from the Alexandria database"}, "ground_state": {"method": "r²SCAN+rVV10", "program": "dft", "energy_above_hull_meV_per_atom": 4, "magnetic_order": "none"}, "notes_on_the_results": {"notes": ["The numbers that follow are only as calculated, and are too unsure to count as results. In r²SCAN+rVV10 the gap is only 0.07 eV, under our limit of 0.1 eV, below which the response to a field may not be converged.", "Electronic permittivity ε∞, with the ions held: 16.73 along b, and from 7.25 to 14.73 in the plane of a and c, with a mean of 12.90. Well below the gap and above the vibrations, the mean gives a refractive index of 3.592, and the birefringence is 1.397. Light that passes straight through the layers has indices of 3.838 and 4.090, which differ by 0.252. The least direct gap is only 0.31 eV in r²SCAN+rVV10, whose gaps are usually too narrow, so the electronic permittivity and the figures that grow with it may be too large. In our tests r²SCAN's ε∞ was 7% above measurement in GaAs, but 29% in Cu₂O, whose band edge has d states.", "Born charges in e, as means over directions: Hf +5.33 (principal values +1.67, +7.10 and +7.22), Te −2.45 (principal values −3.36, −3.19 and −0.79), Se −2.89 (principal values −3.91, −3.86 and −0.89).", "Static permittivity, with the ions free and the cell held: 48.7 along b, and from 7.68 to 44.8 in the plane of a and c, with a mean of 33.7. For a field straight across the layers the static permittivity is 7.68. Of the 20.8 that the ions add to the mean permittivity, 9.44 comes from the vibration at 98 cm⁻¹ (kinetic energy 52% Hf and 39% Te), 8.81 from that at 90 cm⁻¹ (55% Te and 45% Hf) and 1.86 from that at 144 cm⁻¹ (79% Se and 12% Te). The polar vibrations' mean frequency, weighted by what each adds and taken over inverse squares, is 98 cm⁻¹.", "Optical vibrations at Γ, without the longitudinal shift, in cm⁻¹: 57, 68, 86, 90*, 98*, 100, 121, 144*, 148*, 153, 163, 171, 173*, 200, 206*. Those marked * are infrared-active. The lowest optical vibration's kinetic energy is 67% Hf and 23% Te, and the highest one's 47% Hf and 46% Se. With the field that a long polar wave brings, the highest frequency in any direction is 212 cm⁻¹.", "Spin–orbit coupling closes the gap in r²SCAN+rVV10, so these values, which leave it out, may be far off.", "The remaining notes are on the crystal's structure and ground state.", "In r²SCAN+rVV10, a gap as narrow as this crystal's is often half the real one, or less.", "Spin–orbit coupling takes the ground state's density of states at the Fermi level from 0.00 to 0.04 per eV per atom."]}, "run_times": {"this_property": ["r²SCAN+rVV10 finite-difference Γ-point phonons with their ground state (6 atoms, 240 k-points): 2.3 min on 16 vCPUs (Intel Xeon).", "r²SCAN DFPT permittivity and Born charges with their ground state (6 atoms, 240 k-points, further k-points of its own for the field's response): 70 s on 16 vCPUs (AMD EPYC).", "Together these used 56 vCPU-minutes."]}}